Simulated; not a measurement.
{"property": "core-level binding energies and their shifts (XPS)", "surface": "bare Cu(111)", "species": "Br2 (bromine), after a reaction on the surface. It is split into 2 × Br (bonded to the surface's Cu). Within the adsorbate 1 Br–Br bond opened.", "structure_from": "r²SCAN+rVV10 in our DFT code relaxed it, after a search with a learned potential. That search was for the whole adsorbate and met this product on the way, so other products may lie lower, and the barrier to it wasn't calculated. In that functional it lies at -4.33 eV from the clean slab and the free adsorbate.", "series": ["Core levels of the products of the adsorption of the halogens on bare Cu(111), changing the halogen", "Core levels of the products of the adsorption of Br2 on the close-packed faces of bare metals, changing the metal", "Core levels of the products of the adsorption of Br2 on the metals, nitrides and oxides that meet in selective deposition, changing the surface"], "slab": "The slab was cut from the bulk crystal, with 4 atomic layers. The lowest 2 are held at the bulk's places. Here its cell has 64 Cu and 2 Br in all, on 0.88 nm², which makes 1.14 of the added species per nm².", "definition": "A binding energy is the energy that takes one electron out of that atom's core shell, with the other electrons relaxed and the nuclei held, as in the main line of an X-ray photoelectron spectrum (XPS). It counts from the Fermi level. For a shift from a gas, the clean face's work function is added. A shift is this line less the other, so that a positive one is a higher binding energy. Its initial-state part is the change in the depth of the shell's Kohn–Sham level without a hole, and its final-state part is the rest, which is negative where the hole is better screened. Satellites, multiplets and vibrations are left out.", "method": "Plane-wave PAW DFT in VASP 6.6.1, in r²SCAN, RPBE and PBEsol, all on that one structure, with a cutoff of 450 eV, real-space projectors, Gaussian smearing of 0.15 eV, a shifted 4×4 mesh, and the Coulomb kernel cut off across the vacuum. The PAW files are Cu and Br_GW. Each energy is the difference of two self-consistent total energies, with and without the hole (ΔSCF). The hole is spherical and has no spin, and the rest of the core is frozen. The runs have no spin. The electron goes to the Fermi level. Our own classical correction, for a charge and its mirror image with the calculated dipole, takes out the repulsion of the hole's periodic images. Charges are Bader's, from critic2, and count the hole's own. They're only a rough guide to a shift, since a hole makes its atom's basin swell, and the border between two atoms of one element moves easily. So a species' gain of Bader electrons overstates what the hole draws from the slab, most of all where its atom is bonded to the surface. A bond here is a distance within about 0.4 Å of the sum of two covalent radii.", "scale": "The calculation gives only differences, so each functional is made to match one measured line of each element, which no shift depends on: Br 3d5/2 at 77.36 eV in HBr gas (as given by Beach, 1985); Cu 2p3/2 at 932.7 eV from the Fermi level in copper (as given by the X-Ray Data Booklet).", "known_errors": "Our lab check was on faces of metals, clean and with atoms or small molecules. r²SCAN missed 19 measured shifts of the substrate's own top atoms by 0.07 eV on average, or 20% of their mean size (RPBE by 0.06 eV and PBEsol by 0.06 eV), and by 0.1 at most, and had the right sign in 15 of the 15 of 0.2 eV or more. It missed 34 binding energies by 0.20 eV on average, or 0.05% (RPBE by 0.26 eV and PBEsol by 0.27 eV), and by 0.7 at most. In a change of those from one species or surface to another it missed by 0.29 eV, or 23% of the changes' mean size. That met our own marks. On the molecules by which we chose the PAW files, r²SCAN's shifts differed on average from those of all-electron PySCF, whose whole core relaxes, by 0.08 eV for Br (3%; 4 molecules; 0.01 eV in the final-state part alone) and 0.09 eV for Cu (16%; 3 molecules; 0.10 eV in the final-state part alone). In tests on Al, Cu or Ru, a line moved by 0.02 eV on average and 0.07 at most with the holes twice as far apart, at the same coverage (6 holes, in PBEsol); by 0.01 eV on average and 0.02 at most with a finer k-mesh (6 holes, in PBEsol); by 0.04 eV on average and 0.14 at most with a cutoff of 600 eV and exact projectors (6 holes, in r²SCAN). At the top of a tall species the holes' distance moved one by 0.11 eV. No thicker slab of a metal was tested. No shift of a surface species from a free molecule was checked against measurements, and such a one also has the error of the face's vacuum level. The lines are for this coverage, and include the field of the species in the other cells. In three PBEsol tests outside metals, a quarter of the coverage moved a line by 0.14 to 0.37 eV, or 14 to 27% of the species' change to the vacuum level. A line also depends on its structure: bonds 0.02 Å shorter moved one molecule's Hf 4f by 0.22 eV.", "substrate": {"about": "Its own lines are of a hole in a supercell of 64 atoms of the bulk crystal, at the slab's calculated lattice. The scales' crystals have lattices of their own, so even a pure metal's line can differ a little from the one that sets its scale.", "binding_energy_eV": {"Cu 2p3/2": {"r²SCAN": 932.8, "RPBE": 932.81, "PBEsol": 932.81}}, "clean_face's_work_function_eV": {"r²SCAN": 4.85, "RPBE": 4.61, "PBEsol": 4.92}, "work_function_with_the_species_in_r²SCAN_eV": 4.93}, "lines": [{"line": "Br 3d5/2", "atom": "Br1", "which_is": "Br, bonded to 3 Cu of the surface", "atoms_like_it_with_itself": 2, "bond_lengths_ang": {"surface Cu": [2.48, 2.49, 2.52]}, "height_over_the_clean_face's_outermost_heavy_atom_ang": 2.0, "binding_energy_eV": {"r²SCAN": 68.71, "RPBE": 68.82, "PBEsol": 68.78}, "shifts": [{"from": "free Br2's Br bonded to Br", "eV": {"r²SCAN": -3.91, "RPBE": -3.97, "PBEsol": -3.76}, "initial-state_part_in_r²SCAN_eV": -0.64, "final-state_part_in_r²SCAN_eV": -3.27}], "in_r²SCAN": {"bader_charge_without_and_with_the_hole_e": [-0.44, 0.03], "species'_gain_of_bader_electrons_with_the_hole": 0.57, "correction_for_the_hole's_images_already_included_eV": -0.02}}, {"line": "Cu 2p3/2", "atom": "Cu2", "which_is": "surface Cu bonded to 9 Cu, and to Br of the species", "atoms_like_it_with_itself": 6, "bond_lengths_ang": {"Cu": "2.49 to 2.59", "species Br": [2.49]}, "height_over_the_clean_face's_outermost_heavy_atom_ang": 0.0, "binding_energy_eV": {"r²SCAN": 932.62, "RPBE": 932.62, "PBEsol": 932.62}, "shifts": [{"from": "the substrate's own line", "eV": {"r²SCAN": -0.19, "RPBE": -0.19, "PBEsol": -0.19}, "initial-state_part_in_r²SCAN_eV": -0.3, "final-state_part_in_r²SCAN_eV": 0.11}], "in_r²SCAN": {"bader_charge_without_and_with_the_hole_e": [0.1, 0.6], "range_of_the_like_atoms'_initial-state_shifts_from_this_one_eV": [-0.09, 0.03], "correction_for_the_hole's_images_already_included_eV": 0.0}}], "agreement_of_the_functionals": {"shifts_whose_sign_they_agree_on": 2, "shifts_whose_sign_they_disagree_on": 0, "their_mean_span": "0.10 eV, or 5% of the shifts' mean size"}, "clean_face's_top_atoms'_binding_energies_in_r²SCAN_eV": ["Cu bonded to 9 Cu, 0.0 Å deep: 932.48", "Cu bonded to 12 Cu, 2.0 Å deep: 932.77"], "structure": {"about": "In Å, with z along the outward normal. The atoms with lines are numbered, and the rest of the species and the slab's nearest atoms follow.", "cell_ang": [[10.07, 0.0, 0.0], [-5.035, 8.721, 0.0], [0.0, 0.0, 19.0]], "atoms": ["Br1 0.00 0.00 0.00", "Cu2 -1.30 -0.73 -2.00", "Br -2.56 2.98 -0.01", "Cu 1.28 -0.72 -2.00", "Cu -3.84 3.69 -2.01", "Cu -2.52 0.04 -4.04", "Cu -1.24 3.69 -2.00", "Cu -2.55 -2.89 -2.05", "Cu -1.27 -2.14 -4.07", "Cu -3.81 -0.71 -2.05", "Cu -2.57 1.46 -2.01", "Cu -0.03 -2.89 -2.07", "Cu 0.02 1.50 -2.02", "Cu -0.01 0.03 -4.06", "Cu -3.78 -2.15 -4.08", "Cu 2.52 -2.86 -2.07", "Cu -1.26 2.20 -4.04", "Cu 1.24 -2.14 -4.06", "Cu 2.53 1.50 -2.06", "Cu 4.99 1.47 -2.07"]}, "run_times": ["the ground state of a slab in VASP, in PBEsol and then RPBE and then r²SCAN (66 atoms): 2,174 s on 16 vCPUs (AMD EPYC).", "a core hole of a slab in VASP, in PBEsol and then RPBE and then r²SCAN, 2 runs (66 atoms): 1,302 to 1,870 s each on 16 vCPUs (AMD EPYC, Intel Xeon)."]}